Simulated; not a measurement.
{"formula": "Sr5V2N6", "space_group": "C2/c", "property": "Bader charges", "method": {"name": "r²SCAN, with Bader's analysis of the density", "program": "our DFT code", "known_error": "In our tests on over 100 crystals, our DFT code's and VASP's mean charges of an element differed by 0.01 e in the median, and by about 0.3 e at most, in perchlorates, where our DFT code's match a calculation with all the electrons."}, "notes": ["Sites are numbered by element in the order of the structure's list, and are given only where an element's atoms differ by 0.05 e or more.", "A Bader charge is not an oxidation state: in a salt it's usually smaller, and in an alloy it also counts how the atoms share the space.", "Our own script averages the atoms' charges, and gives any maximum of the density on a bond between two like atoms of a non-metal or metalloid to those atoms."], "caution": "The crystal's structure or ground state is in some doubt; see the notes after the results.", "values": {"mean_charges_e": {"Sr": 1.44, "V": 1.66, "N": -1.75}, "charges_of_unlike_sites_e": {"Sr1": 1.44, "Sr2": 1.48, "Sr3": 1.4, "N1": -1.75, "N2": -1.79, "N3": -1.72}, "mean_basin_volumes_Å3": {"Sr": 18.8, "V": 8.8, "N": 19.0}}, "structure": {"cell": {"a": 10.336, "b": 6.545, "c": 13.633, "beta": 101.55}, "sites": [["Sr", "4e", 0, 0.1175, 0.25], ["Sr", "8f", 0.069, 0.2404, 0.9977], ["Sr", "8f", 0.1575, 0.4137, 0.7172], ["V", "8f", 0.2245, 0.3632, 0.4263], ["N", "8f", 0.0605, 0.4476, 0.3719], ["N", "8f", 0.1504, 0.0498, 0.642], ["N", "8f", 0.2267, 0.0647, 0.4346]], "relaxed_in": "r²SCAN", "starting_structure": "a calculated one from the Alexandria database"}, "ground_state": {"method": "r²SCAN", "program": "our DFT code", "energy_above_hull_meV_per_atom": 66, "magnetic_order": "none"}, "notes_on_the_results": {"notes": ["The remaining notes are on the crystal's structure and ground state.", "In r²SCAN, a gap as narrow as this crystal's is often half the real one, or less."]}, "run_times": {"this_property": ["Our DFT code, r²SCAN single point with Bader charges (26 atoms, 100 k-points): 20 s on 16 vCPUs (AMD EPYC)."]}}